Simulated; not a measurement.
{"series": "Responses to fields and strains: GaN with 8 In on cation sites, in a cell of 48 formula units, as a film", "what_changes": "the strain", "about": "These values are gathered from the members' own records, and the series may have further members that aren't given here. A pair of members is compared in the methods that have both. The methods disagree on it if two put it in opposite orders, each by more than any stated margin, and it's otherwise too close to tell if one is within that margin. Signs are counted likewise. A percentage is null where the mean size is within the margin. Agreement between methods doesn't show that they're right.", "quantities": [{"quantity": "the wurtzite phase's static permittivity along c", "methods_and_checks": ["DFT, for one domain at 0 K, from structures that the learned potential PET-MAD proposed. Each functional has its own relaxations. Against measurements, the static permittivity of stress-free cells in r²SCAN+rVV10 had errors of +0 to +1% (2 values) in GaN."], "members": [{"member": "-3%", "r²SCAN+rVV10": 10.8, "r²SCAN": 10.91, "PBEsol": 11.5, "LDA": 10.99}, {"member": "-2%", "r²SCAN+rVV10": 10.92, "r²SCAN": 11.03, "PBEsol": 11.64, "LDA": 11.11}, {"member": "-1%", "r²SCAN+rVV10": 11.05, "r²SCAN": 11.16, "PBEsol": 11.79, "LDA": 11.25}, {"member": "0%", "r²SCAN+rVV10": 11.2, "r²SCAN": 11.3, "PBEsol": 11.96, "LDA": 11.4}, {"member": "1%", "r²SCAN+rVV10": 11.36, "r²SCAN": 11.45, "PBEsol": 12.15, "LDA": 11.57}, {"member": "2%", "r²SCAN+rVV10": 11.52, "r²SCAN": 11.6, "PBEsol": 12.36, "LDA": 11.76}, {"member": "3%", "r²SCAN+rVV10": 11.7, "r²SCAN": 11.77, "PBEsol": 12.58, "LDA": 11.96}], "agreement": {"margin": 0.05, "all methods": {"on_each_member's_sign": {"agree": 7, "disagree": 0}, "on_each_pair's_order": {"agree": 21, "disagree": 0}}, "r²SCAN against r²SCAN+rVV10": {"on_each_member's_sign": {"agree": 7, "disagree": 0}, "on_each_pair's_order": {"agree": 21, "disagree": 0}, "mean_difference": 0.0957, "mean_absolute_difference_as_percent_of_the_mean_size": 0.9, "mean_absolute_difference_in_changes_between_members_as_percent_of_their_mean_size": 4.8}, "PBEsol against r²SCAN+rVV10": {"on_each_member's_sign": {"agree": 7, "disagree": 0}, "on_each_pair's_order": {"agree": 21, "disagree": 0}, "mean_difference": 0.776, "mean_absolute_difference_as_percent_of_the_mean_size": 6.9, "mean_absolute_difference_in_changes_between_members_as_percent_of_their_mean_size": 19.7}, "LDA against r²SCAN+rVV10": {"on_each_member's_sign": {"agree": 7, "disagree": 0}, "on_each_pair's_order": {"agree": 21, "disagree": 0}, "mean_difference": 0.213, "mean_absolute_difference_as_percent_of_the_mean_size": 1.9, "mean_absolute_difference_in_changes_between_members_as_percent_of_their_mean_size": 7.6}}}, {"quantity": "the wurtzite phase's e33, in C/m²", "methods_and_checks": ["DFT, for one domain at 0 K, from structures that the learned potential PET-MAD proposed. Each functional has its own relaxations. This quantity wasn't checked against measurements in GaN."], "members": [{"member": "-3%", "r²SCAN+rVV10": 0.56, "r²SCAN": 0.49, "PBEsol": 0.51, "LDA": 0.58}, {"member": "-2%", "r²SCAN+rVV10": 0.66, "r²SCAN": 0.6, "PBEsol": 0.61, "LDA": 0.68}, {"member": "-1%", "r²SCAN+rVV10": 0.78, "r²SCAN": 0.71, "PBEsol": 0.72, "LDA": 0.79}, {"member": "0%", "r²SCAN+rVV10": 0.89, "r²SCAN": 0.83, "PBEsol": 0.84, "LDA": 0.9}, {"member": "1%", "r²SCAN+rVV10": 1.02, "r²SCAN": 0.95, "PBEsol": 0.96, "LDA": 1.02}, {"member": "2%", "r²SCAN+rVV10": 1.15, "r²SCAN": 1.09, "PBEsol": 1.09, "LDA": 1.15}, {"member": "3%", "r²SCAN+rVV10": 1.3, "r²SCAN": 1.23, "PBEsol": 1.23, "LDA": 1.29}], "agreement": {"margin": 0.015, "all methods": {"on_each_member's_sign": {"agree": 7, "disagree": 0}, "on_each_pair's_order": {"agree": 21, "disagree": 0}}, "r²SCAN against r²SCAN+rVV10": {"on_each_member's_sign": {"agree": 7, "disagree": 0}, "on_each_pair's_order": {"agree": 21, "disagree": 0}, "mean_difference": -0.0657, "mean_absolute_difference_as_percent_of_the_mean_size": 7.2, "mean_absolute_difference_in_changes_between_members_as_percent_of_their_mean_size": 1.7}, "PBEsol against r²SCAN+rVV10": {"on_each_member's_sign": {"agree": 7, "disagree": 0}, "on_each_pair's_order": {"agree": 21, "disagree": 0}, "mean_difference": -0.0571, "mean_absolute_difference_as_percent_of_the_mean_size": 6.3, "mean_absolute_difference_in_changes_between_members_as_percent_of_their_mean_size": 2.6}, "LDA against r²SCAN+rVV10": {"on_each_member's_sign": {"agree": 7, "disagree": 0}, "on_each_pair's_order": {"agree": 21, "disagree": 0}, "mean_difference": 0.00714, "mean_absolute_difference_as_percent_of_the_mean_size": 1.1, "mean_absolute_difference_in_changes_between_members_as_percent_of_their_mean_size": 4.1}}}, {"quantity": "the wurtzite phase's d33 with its plane clamped, in pm/V", "methods_and_checks": ["DFT, for one domain at 0 K, from structures that the learned potential PET-MAD proposed. Each functional has its own relaxations. This quantity wasn't checked against measurements in GaN."], "members": [{"member": "-3%", "r²SCAN+rVV10": 1.3, "r²SCAN": 1.17, "PBEsol": 1.26, "LDA": 1.34}, {"member": "-2%", "r²SCAN+rVV10": 1.64, "r²SCAN": 1.5, "PBEsol": 1.59, "LDA": 1.66}, {"member": "-1%", "r²SCAN+rVV10": 2.03, "r²SCAN": 1.88, "PBEsol": 1.98, "LDA": 2.02}, {"member": "0%", "r²SCAN+rVV10": 2.47, "r²SCAN": 2.32, "PBEsol": 2.43, "LDA": 2.45}, {"member": "1%", "r²SCAN+rVV10": 2.98, "r²SCAN": 2.82, "PBEsol": 2.95, "LDA": 2.94}, {"member": "2%", "r²SCAN+rVV10": 3.57, "r²SCAN": 3.4, "PBEsol": 3.56, "LDA": 3.51}, {"member": "3%", "r²SCAN+rVV10": 4.26, "r²SCAN": 4.07, "PBEsol": 4.26, "LDA": 4.17}], "agreement": {"margin": 0.05, "all methods": {"on_each_member's_sign": {"agree": 7, "disagree": 0}, "on_each_pair's_order": {"agree": 21, "disagree": 0}}, "r²SCAN against r²SCAN+rVV10": {"on_each_member's_sign": {"agree": 7, "disagree": 0}, "on_each_pair's_order": {"agree": 21, "disagree": 0}, "mean_difference": -0.156, "mean_absolute_difference_as_percent_of_the_mean_size": 6.0, "mean_absolute_difference_in_changes_between_members_as_percent_of_their_mean_size": 1.8}, "PBEsol against r²SCAN+rVV10": {"on_each_member's_sign": {"agree": 7, "disagree": 0}, "on_each_pair's_order": {"agree": 21, "disagree": 0}, "mean_difference": -0.0314, "mean_absolute_difference_as_percent_of_the_mean_size": 1.2, "mean_absolute_difference_in_changes_between_members_as_percent_of_their_mean_size": 1.8}, "LDA against r²SCAN+rVV10": {"on_each_member's_sign": {"agree": 7, "disagree": 0}, "on_each_pair's_order": {"agree": 21, "disagree": 0}, "mean_difference": -0.0229, "mean_absolute_difference_as_percent_of_the_mean_size": 1.5, "mean_absolute_difference_in_changes_between_members_as_percent_of_their_mean_size": 4.2}}}, {"quantity": "the wurtzite phase's thickness coupling kt², in %", "methods_and_checks": ["DFT, for one domain at 0 K, from structures that the learned potential PET-MAD proposed. Each functional has its own relaxations. This quantity wasn't checked against measurements in GaN."], "members": [{"member": "-3%", "r²SCAN+rVV10": 0.8, "r²SCAN": 0.6, "PBEsol": 0.6, "LDA": 0.8}, {"member": "-2%", "r²SCAN+rVV10": 1.1, "r²SCAN": 0.9, "PBEsol": 0.9, "LDA": 1.1}, {"member": "-1%", "r²SCAN+rVV10": 1.6, "r²SCAN": 1.3, "PBEsol": 1.3, "LDA": 1.6}, {"member": "0%", "r²SCAN+rVV10": 2.2, "r²SCAN": 1.9, "PBEsol": 1.9, "LDA": 2.1}, {"member": "1%", "r²SCAN+rVV10": 2.9, "r²SCAN": 2.6, "PBEsol": 2.6, "LDA": 2.8}, {"member": "2%", "r²SCAN+rVV10": 3.9, "r²SCAN": 3.5, "PBEsol": 3.4, "LDA": 3.7}, {"member": "3%", "r²SCAN+rVV10": 5.1, "r²SCAN": 4.6, "PBEsol": 4.5, "LDA": 4.8}], "agreement": {"margin": 0.15, "all methods": {"on_each_member's_sign": {"agree": 7, "disagree": 0}, "on_each_pair's_order": {"agree": 21, "disagree": 0}}, "r²SCAN against r²SCAN+rVV10": {"on_each_member's_sign": {"agree": 7, "disagree": 0}, "on_each_pair's_order": {"agree": 21, "disagree": 0}, "mean_difference": -0.314, "mean_absolute_difference_as_percent_of_the_mean_size": 12.5, "mean_absolute_difference_in_changes_between_members_as_percent_of_their_mean_size": 6.6}, "PBEsol against r²SCAN+rVV10": {"on_each_member's_sign": {"agree": 7, "disagree": 0}, "on_each_pair's_order": {"agree": 21, "disagree": 0}, "mean_difference": -0.343, "mean_absolute_difference_as_percent_of_the_mean_size": 13.6, "mean_absolute_difference_in_changes_between_members_as_percent_of_their_mean_size": 9.1}, "LDA against r²SCAN+rVV10": {"on_each_member's_sign": {"agree": 7, "disagree": 0}, "on_each_pair's_order": {"agree": 21, "disagree": 0}, "mean_difference": -0.1, "mean_absolute_difference_as_percent_of_the_mean_size": 4.0, "mean_absolute_difference_in_changes_between_members_as_percent_of_their_mean_size": 7.1}}}, {"quantity": "the wurtzite phase's C33, in GPa", "methods_and_checks": ["DFT, for one domain at 0 K, from structures that the learned potential PET-MAD proposed. Each functional has its own relaxations. Against measurements, the stiffness of stress-free cells in r²SCAN+rVV10 had errors of −2 to +5% (5 values) in GaN."], "members": [{"member": "-3%", "r²SCAN+rVV10": 427.0, "r²SCAN": 421.0, "PBEsol": 405.0, "LDA": 435.0}, {"member": "-2%", "r²SCAN+rVV10": 405.0, "r²SCAN": 399.0, "PBEsol": 384.0, "LDA": 412.0}, {"member": "-1%", "r²SCAN+rVV10": 383.0, "r²SCAN": 378.0, "PBEsol": 364.0, "LDA": 390.0}, {"member": "0%", "r²SCAN+rVV10": 362.0, "r²SCAN": 358.0, "PBEsol": 344.0, "LDA": 369.0}, {"member": "1%", "r²SCAN+rVV10": 342.0, "r²SCAN": 338.0, "PBEsol": 325.0, "LDA": 348.0}, {"member": "2%", "r²SCAN+rVV10": 323.0, "r²SCAN": 320.0, "PBEsol": 307.0, "LDA": 329.0}, {"member": "3%", "r²SCAN+rVV10": 304.0, "r²SCAN": 301.0, "PBEsol": 289.0, "LDA": 309.0}], "agreement": {"margin": 1.5, "all methods": {"on_each_member's_sign": {"agree": 7, "disagree": 0}, "on_each_pair's_order": {"agree": 21, "disagree": 0}}, "r²SCAN against r²SCAN+rVV10": {"on_each_member's_sign": {"agree": 7, "disagree": 0}, "on_each_pair's_order": {"agree": 21, "disagree": 0}, "mean_difference": -4.43, "mean_absolute_difference_as_percent_of_the_mean_size": 1.2, "mean_absolute_difference_in_changes_between_members_as_percent_of_their_mean_size": 2.8}, "PBEsol against r²SCAN+rVV10": {"on_each_member's_sign": {"agree": 7, "disagree": 0}, "on_each_pair's_order": {"agree": 21, "disagree": 0}, "mean_difference": -18.3, "mean_absolute_difference_as_percent_of_the_mean_size": 5.0, "mean_absolute_difference_in_changes_between_members_as_percent_of_their_mean_size": 5.7}, "LDA against r²SCAN+rVV10": {"on_each_member's_sign": {"agree": 7, "disagree": 0}, "on_each_pair's_order": {"agree": 21, "disagree": 0}, "mean_difference": 6.57, "mean_absolute_difference_as_percent_of_the_mean_size": 1.8, "mean_absolute_difference_in_changes_between_members_as_percent_of_their_mean_size": 2.1}}}]}